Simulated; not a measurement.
{"formula": "K3OBr", "space_group": "P4/mbm", "property": "effective masses", "method": {"name": "r²SCAN+rVV10 without spin–orbit coupling or phonons, as the bare bands' conductivity masses, averaged over each edge's carriers at 300 K", "program": "The DFT code and BoltzTraP2 26.3.1", "known_error": "In our tests against HSE06 with spin–orbit coupling, r²SCAN's mean masses were 8% off for the electrons of 12 semiconductors and 13% off for the holes of nine, which were mostly too light."}, "notes": ["A carrier's mass is the harmonic mean over directions.", "The distance to the next band is the least at one k-point, among the states within 0.1 eV of the edge.", "The remaining notes are on the crystal's structure and ground state.", "The gap in r²SCAN+rVV10 is typically 20 to 30% too narrow, by our tests."], "values": {"electron_mass_mₑ": 0.4, "electron_density_of_states_mass_mₑ": 0.39, "effective_density_of_conduction_states_at_300_K_per_cm3": 6.1e+18, "conduction_bottom_at": "Γ", "distance_to_the_next_conduction_band_eV": 1.52, "hole_mass_mₑ": 1.9, "hole_masses_by_direction_mₑ": {"in the ab plane": 1.9, "along c": 2.1}, "hole_density_of_states_mass_mₑ": 5.5, "effective_density_of_valence_states_at_300_K_per_cm3": 3.3e+20, "valence_top_at": "Γ", "distance_to_the_next_valence_band_eV": 0.0}, "structure": {"cell": {"a": 7.261, "c": 5.176}, "sites": [["K", "2a", 0, 0, 0], ["K", "4h", 0.2249, 0.7249, 0.5], ["O", "2b", 0, 0, 0.5], ["Br", "2d", 0, 0.5, 0]], "relaxed_in": "r²SCAN+rVV10", "starting_structure": "a calculated one from the Alexandria database"}, "ground_state": {"method": "r²SCAN+rVV10", "program": "dft", "energy_above_hull_meV_per_atom": 3, "magnetic_order": "none"}, "notes_on_the_results": {"notes": ["Three bands meet at the valence top, to within 5 meV."]}, "run_times": {"this_property": ["r²SCAN+rVV10 single point with band energies, 2 runs (10 atoms, 48 k-points): 8 s (bands at 1 k-point) and 17 s (bands at 30 k-points) on 4 vCPUs (Intel Xeon).", "r²SCAN+rVV10 single point with band energies, 5 runs (10 atoms, 48 k-points): from 5 s (bands at 58 k-points) to 14 s (bands at 320 k-points) on 16 vCPUs (Intel Xeon), summing to 49 s.", "BoltzTraP2, band interpolation and Boltzmann transport (10 atoms, 7 bands, 466 irreducible k-points): 9 s on 4 vCPUs (AMD EPYC).", "Together these used 15 vCPU-minutes."]}}